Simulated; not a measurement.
{"material": "AlN with Zn on 33.3% of the cation sites and V on 16.7% of the cation sites, stress-free", "series": ["AlN with 16 X on cation sites and 8 V on cation sites, in a cell of 48 formula units, stress-free: the element X changes", "AlN with 16 Zn on cation sites and 8 X on cation sites, in a cell of 48 formula units, stress-free: the element X changes", "AlN with 2n Zn on cation sites and n V on cation sites, in a cell of 48 formula units, stress-free: the number n changes"], "method": "Plane-wave PAW DFT in our DFT code, with static nuclei, in a neutral periodic cell of 48 formula units, Al24Zn16V8N48. Structures were searched with the learned potential PET-MAD, which also proposed the steps, and relaxed on r²SCAN+rVV10's forces at the k-point (¼, ¼, ¼). Values in r²SCAN, PBEsol and LDA are each relaxed again in that functional, on its own lattice, and HSE06's are single points on the r²SCAN+rVV10 structures. Energies, gaps and charges are taken on four k-points that include Γ, after a search for lower electronic states, which also tries spin in the main method, and in the others if the gap is narrow. A gap is between the last filled and the first empty level there, a defect's included. The smooth cutoff is centred at 570 eV, or 510 eV in HSE06. The cell's size and c/a are free, and it keeps its hexagonal shape. The cations are in one fixed quasi-random arrangement. Coordinations are Hoppe's effective ones, with their weighted bond lengths. The dopants' and vacancies' sites aren't searched again in the reversed state, so it can differ in energy. Uniform reversal is a climbing elastic band on which the columns of atoms along c are held in step. The atoms are otherwise free. A barrier is its top over the starting state. That top wasn't tested for a second unstable direction, so a lower way may lie beside it. The polarisation is half the charge that a reversal moves along c, by Berry phases. Those phases, and the images' and the reversed state's energies, are at (¼, ¼, ¼). The steepest slope is the field along c at which the band's own path would run downhill throughout. Nothing is relaxed in a field, so it only estimates the intrinsic coercive field. Real films switch by nuclei and moving walls, at lower fields. The free path holds no atoms, and its barrier depends on the cell's size. It was searched with PET-MAD, on which its way between the saddles rests. The other methods have only the saddle that is highest in the main one.", "known_errors": ["The checks against measurements give mean differences, for r²SCAN+rVV10 unless another method is named. Our marks were set beforehand. A value's is in brackets, and changes between compositions or stresses have to be within 50% of their size, with 80% going the right way.", "The polarisation, against the remanent one of AlScN, AlBN, AlYN, AlGdN, GaScN and ZnMgO films: 7% off on 15 values (mark 10%); the changes are 37% off; 6 of 6 go the right way. This met our marks.", "The steepest slope of a uniform reversal's energy against its polarisation, in stress-free cells, against alloy films' coercive fields: 4.0 times as large on 9 values (mark 50%). This missed our marks. In clamped AlScN it's 6 times. Films switch by nuclei and moving walls.", "That slope's relative changes, against those of coercive fields: the changes are 39% off; 12 of 14 go the right way. This met our marks.", "Barriers have no measured values. Other dopants weren't checked, nor the effects of vacancies.", "VASP's r²SCAN+rVV10 differs by 1% on 6 barriers (of 228 meV per formula unit on average).", "In undoped crystals, on 24 barriers (of 409 meV per formula unit on average), the differences from the RPA are 3% for r²SCAN+rVV10, 4% for r²SCAN, 8% for PBEsol, 4% for LDA and 2% for HSE06.", "The free path is searched twice, the second time harder, and the lower sound one is kept. ", "Our DFT code warns that the Berry phases' mesh is coarse, but 2×2×4 k-points changed 7 polarisations by 0.2% at most.", "Another quasi-random arrangement of the dopants changed 12 uniform barriers by 4% on average, and 19 meV per formula unit at most."], "starting_state": {"r²SCAN+rVV10": {"a_A": 3.166, "c_A": 5.06, "c_over_a": 1.599, "mean_u": 0.3812, "least_and_most_buckling_of_a_column_A": [0.46, 0.75], "volume_per_cation_site_A3": 21.96, "by_element": {"Al": {"coordination": 3.9, "bond_A": 1.887, "bader_charge_e": 2.5}, "V": {"coordination": 3.8, "bond_A": 1.822, "bader_charge_e": 1.98}, "Zn": {"coordination": 3.8, "bond_A": 2.0, "bader_charge_e": 1.12}, "N": {"coordination": 3.7, "bond_A": 1.9, "bader_charge_e": -1.95}}}, "gap_eV": {"r²SCAN+rVV10": 0.22, "HSE06": 0.96}}, "uniform_reversal": {"by the layered hexagonal structure": {"motion": "Each buckled layer flattens, and buckles the other way.", "barrier_meV_per_formula_unit": {"r²SCAN+rVV10": 178.5, "r²SCAN": 190.0, "PBEsol": 151.6, "LDA": 147.1, "HSE06": 191.3}, "polarisation_uC_per_cm2": {"r²SCAN+rVV10": 133.8, "r²SCAN": 133.6, "PBEsol": 133.1}, "no_polarisation": {"LDA": "The gap falls under 0.15 eV on this route."}, "steepest_slope_as_a_field_there_and_back_MV_per_cm": {"r²SCAN+rVV10": [19.8, 19.9], "r²SCAN": [21.3, 21.5], "PBEsol": [16.6, 17.0]}, "reversed_state's_energy_meV_per_formula_unit": {"r²SCAN+rVV10": 2.1, "r²SCAN": 2.0, "PBEsol": 2.5, "LDA": 2.7}, "r²SCAN+rVV10": {"anions'_mean_travel_against_the_cations_A": 1.205, "effective_charge_of_an_anion_over_that_travel_e": -3.04, "images": {"charge_switched_uC_per_cm2": [0.0, 7.3, 18.0, 33.4, 56.2, 90.1, 133.4, 176.5, 209.4, 232.4, 248.4, 259.8, 267.7], "energy_meV_per_formula_unit": [0.0, 11.2, 39.9, 78.8, 121.7, 161.0, 178.2, 161.6, 126.2, 84.7, 44.0, 13.6, 2.1], "largest_force_left_eV_per_A": 0.08}}, "top": {"r²SCAN+rVV10": {"a_A": 3.32, "c_A": 4.351, "c_over_a": 1.31, "mean_u": 0.5011, "least_and_most_buckling_of_a_column_A": [-0.03, 0.02], "volume_per_cation_site_A3": 20.77, "by_element": {"Al": {"coordination": 4.3, "bond_A": 1.934, "bader_charge_e": 2.52}, "V": {"coordination": 4.0, "bond_A": 1.874, "bader_charge_e": 2.0}, "Zn": {"coordination": 4.2, "bond_A": 2.033, "bader_charge_e": 1.16}, "N": {"coordination": 4.1, "bond_A": 1.946, "bader_charge_e": -1.98}}}, "gap_eV": {"r²SCAN+rVV10": 0.42, "HSE06": 1.2}}}}, "lowest_free_path_found": {"search": "PET-MAD relaxed 10 paths, towards 1 reversed state. The one that was kept, by its r²SCAN+rVV10 top, began as the route by the layered hexagonal structure, taken by single columns. It has 19 high summits in PET-MAD, of which r²SCAN+rVV10 refined 1.", "barrier_meV_per_formula_unit": {"r²SCAN+rVV10": 49.1, "r²SCAN": 45.4, "PBEsol": 45.8, "LDA": 49.1, "HSE06": 41.9}, "PET-MAD": {"deepest_well_on_the_way_under_both_polar_states_meV_per_formula_unit": 6}, "r²SCAN+rVV10": {"barrier_eV_per_cell": 2.36, "barrier_over_the_lowest_uniform_one": 0.28, "columns_at_the_top": {"under a fifth of the way": 13, "on their way": 2, "over four fifths of the way": 9}}, "top": {"r²SCAN+rVV10": {"a_A": 3.174, "c_A": 5.119, "c_over_a": 1.613, "mean_u": 0.4805, "least_and_most_buckling_of_a_column_A": [-0.77, 0.76], "volume_per_cation_site_A3": 22.33, "by_element": {"Al": {"coordination": 3.8, "bond_A": 1.882, "bader_charge_e": 2.5}, "V": {"coordination": 3.9, "bond_A": 1.825, "bader_charge_e": 1.99}, "Zn": {"coordination": 3.6, "bond_A": 1.99, "bader_charge_e": 1.12}, "N": {"coordination": 3.6, "bond_A": 1.894, "bader_charge_e": -1.95}}}, "gap_eV": {"r²SCAN+rVV10": 0.55, "HSE06": 1.38}}}, "changes": {"from": "AlN, stress-free", "the barrier to uniform reversal by the layered hexagonal structure, in meV per formula unit": {"r²SCAN+rVV10": -47.7, "r²SCAN": -44.8, "PBEsol": -42.9, "LDA": -47.0, "HSE06": -32.3, "methods_agree_on_the_sign": "yes"}, "the barrier on the lowest free path found, in meV per formula unit": {"r²SCAN+rVV10": -45.9, "r²SCAN": -46.0, "PBEsol": -46.7, "LDA": -46.9, "HSE06": -50.1, "methods_agree_on_the_sign": "yes"}, "the polarisation that reverses by the layered hexagonal structure, in μC/cm²": {"r²SCAN+rVV10": -1.2, "r²SCAN": -1.1, "PBEsol": -0.7, "methods_agree_on_the_sign": "yes among these, but there is no value in LDA"}}, "r²SCAN+rVV10_structure_at_the_top_by_the_layered_hexagonal_structure": {"cell_A": [[9.96, 0.0, 0.0], [0.0, 11.501, 0.0], [0.0, 0.0, 8.701]], "fractional_positions": {"Al": "0.9933 0.0071 0.9565; 0.1649 0.2499 0.9701; 0.9919 0.0006 0.4840; 0.1688 0.2520 0.4678; 0.0004 0.1685 0.7151; 0.1607 0.4217 0.7189; 0.9969 0.6629 0.1942; 0.0004 0.4982 0.4696; 0.9940 0.6621 0.7483; 0.3351 0.1624 0.2138; 0.5068 0.4192 0.2213; 0.5032 0.2496 0.4687; 0.4970 0.9166 0.2180; 0.5041 0.9162 0.7191; 0.8359 0.2520 0.9587; 0.6678 0.0021 0.4785; 0.8312 0.2519 0.4812; 0.6680 0.1644 0.7296; 0.8373 0.4187 0.7214; 0.6699 0.4968 0.9535; 0.8317 0.9164 0.2208; 0.6698 0.4964 0.4873; 0.8332 0.7505 0.4747; 0.6693 0.6641 0.7195", "V": "0.0000 0.1638 0.2250; 0.1597 0.7494 0.4667; 0.1686 0.9174 0.7247; 0.3323 0.1645 0.7229; 0.3329 0.6670 0.1984; 0.3346 0.6678 0.7456; 0.6619 0.1600 0.2090; 0.6715 0.6602 0.2219", "Zn": "0.1668 0.4216 0.2177; 0.9997 0.4922 0.9794; 0.1575 0.7619 0.9800; 0.1702 0.9209 0.2094; 0.3373 0.0001 0.9792; 0.5009 0.2555 0.9650; 0.3344 0.0004 0.4595; 0.4973 0.4164 0.7217; 0.3343 0.4896 0.9718; 0.5089 0.7495 0.9720; 0.3337 0.4963 0.4704; 0.4982 0.7475 0.4701; 0.6719 0.9959 0.9554; 0.8403 0.4165 0.2180; 0.8291 0.7567 0.9601; 0.8271 0.9113 0.7266", "N": "0.9985 0.0123 0.2244; 0.1655 0.2397 0.2201; 0.0000 0.1683 0.4716; 0.1619 0.4098 0.4909; 0.0017 0.0049 0.7157; 0.1700 0.2427 0.7178; 0.9996 0.1699 0.9698; 0.1670 0.4065 0.9466; 0.0022 0.5088 0.2446; 0.1641 0.7459 0.2301; 0.0066 0.6708 0.4732; 0.1507 0.9137 0.4894; 0.9979 0.5046 0.7032; 0.1661 0.7552 0.7132; 0.9981 0.6662 0.9701; 0.1544 0.9300 0.9429; 0.3404 0.0025 0.2200; 0.5035 0.2409 0.2299; 0.3329 0.1775 0.4746; 0.5114 0.4125 0.4484; 0.3297 0.0020 0.7143; 0.4971 0.2388 0.7070; 0.3268 0.1723 0.9608; 0.5115 0.4214 0.9976; 0.3436 0.5167 0.2237; 0.4970 0.7455 0.2236; 0.3132 0.6741 0.4724; 0.5079 0.9173 0.4771; 0.3298 0.5168 0.7189; 0.4945 0.7408 0.7201; 0.3263 0.6714 0.9725; 0.5022 0.9151 0.9607; 0.6587 0.0054 0.2329; 0.8353 0.2355 0.2224; 0.6711 0.1690 0.4638; 0.8319 0.4125 0.4831; 0.6627 0.0057 0.7069; 0.8344 0.2458 0.7201; 0.6762 0.1705 0.9800; 0.8260 0.4099 0.9571; 0.6703 0.5099 0.2243; 0.8316 0.7428 0.2382; 0.6720 0.6599 0.4670; 0.8331 0.9187 0.4472; 0.6707 0.5020 0.7194; 0.8334 0.7420 0.7025; 0.6706 0.6569 0.9773; 0.8445 0.9228 0.0010"}}, "run_times": ["one route's r²SCAN+rVV10 relaxations and elastic bands in our DFT code, with starts and steps from PET-MAD (96 atoms): 892 s on 8 vCPUs (AMD EPYC 9755).", "a search for paths with PET-MAD, and its r²SCAN+rVV10 saddles in our DFT code, 2 runs (96 atoms): 2,215 to 5,385 s each on 16 vCPUs (Intel Xeon).", "r²SCAN+rVV10 single points in our DFT code, with a search for lower electronic states and Bader charges (96 atoms): 2,028 s on 8 vCPUs (Intel Xeon).", "the phases, bands and saddle relaxed again in r²SCAN, in our DFT code, with steps from PET-MAD (96 atoms): 852 s on 8 vCPUs (AMD EPYC).", "r²SCAN single points in our DFT code, with a search for lower electronic states (96 atoms): 1,839 s on 8 vCPUs (AMD EPYC).", "the phases, bands and saddle relaxed again in PBEsol, in our DFT code, with steps from PET-MAD (96 atoms): 1,068 s on 8 vCPUs (Intel Xeon).", "PBEsol single points in our DFT code, with a search for lower electronic states (96 atoms): 866 s on 8 vCPUs (Intel Xeon).", "the phases, bands and saddle relaxed again in LDA, in our DFT code, with steps from PET-MAD (96 atoms): 523 s on 8 vCPUs (Intel Xeon).", "LDA single points in our DFT code, with a search for lower electronic states (96 atoms): 1,515 s on 8 vCPUs (Intel Xeon).", "HSE06 single points in our DFT code, with a search for lower electronic states (96 atoms): 5,310 s on 16 vCPUs (AMD EPYC).", "r²SCAN+rVV10 single points in our DFT code, with a search for lower electronic states and Berry phases (96 atoms): 3,580 s on 8 vCPUs (Intel Xeon).", "r²SCAN single points in our DFT code, with a search for lower electronic states and Berry phases (96 atoms): 1,511 s on 8 vCPUs (Intel Xeon).", "PBEsol single points in our DFT code, with a search for lower electronic states and Berry phases (96 atoms): 642 s on 8 vCPUs (Intel Xeon).", "LDA single points in our DFT code, with a search for lower electronic states and Berry phases (96 atoms): 539 s on 8 vCPUs (Intel Xeon)."]}